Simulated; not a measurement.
{"formula": "MgBeSe2", "space_group": "I-42d", "property": "surface energy and band edges", "of": {"face": "(1 0 1)", "termination": "half a plane of Se, with Mg at 0.62 Å beneath it as cut"}, "method": {"name": "r²SCAN on a slab, with HSE06 for the band edges that are marked so", "program": "dft", "known_error": "In our tests on ten faces, ionisation energies were on average 0.4 eV off in HSE06 and 0.8 in r²SCAN, and up to 1.1 and 1.7 too low (MgO), and seven faces' affinities 0.3 and 0.4 eV off on average, and up to 0.9 and 1.2; the surface energy is untested."}, "notes": ["The cut leaves half of one plane on each side, and a face that ends in a whole plane can have very different values.", "The cut breaks 8.8 Mg–Se (2.57 Å) and 2.9 Be–Se (2.26 Å) bonds per nm², for the two new faces together.", "The slab is bare and stoichiometric. A learned potential (PET-OMat) chose its cut and starting positions, from which r²SCAN relaxed it, with its middle held. A reconstruction may have been missed.", "The remaining notes are on the crystal's structure and ground state.", "The gap in r²SCAN is typically 20 to 30% too narrow, by our tests."], "caution": "Some of these results are doubtful; see the notes after them.", "structure": {"cell": {"a": 5.644, "c": 10.715}, "sites": [["Mg", "4a", 0, 0, 0], ["Be", "4b", 0, 0, 0.5], ["Se", "8d", 0.2962, 0.25, 0.125]], "relaxed_in": "r²SCAN", "starting_structure": "a calculated one from the Alexandria database", "slab": {"atoms": 80, "thickness_A": 25.0, "surface_cell": {"a": 5.64, "b": 12.11, "gamma": 90.0}}}, "values": {"surface_energy_J_per_m2": 0.65, "ionisation_energy_eV": 6.25, "electron_affinity_eV": 2.99, "ionisation_energy_hse06_eV": 6.54, "electron_affinity_hse06_eV": 2.89, "gap_at_face_eV": 3.26, "tensile_surface_stress_averaged_over_directions_N_per_m": 0.4, "outer_atoms_move_out_from_slab_middle_A": {"Se": 0.18}}, "ground_state": {"method": "r²SCAN", "program": "dft", "energy_above_hull_meV_per_atom": 44, "magnetic_order": "none"}, "notes_on_the_results": {"notes": ["Relaxing moves Mg atoms by up to 2.5 Å, so the values are of a face that has rearranged, and may no longer end as it was cut."]}, "run_times": {"this_property": ["The learned potential PET-OMat, first guess at the structure, which DFT may not use (8 atoms): 10 s on 4 vCPUs (AMD EPYC).", "The learned potential PET-OMat, screening and relaxations of candidate slabs, 3 runs (at most 128 atoms): from 26 s (1 face) to 5.5 min (13 faces) on 16 vCPUs, summing to 7.1 min.", "r²SCAN relaxation in a fixed cell, 6 runs (cell with vacuum): from 15 s (24 atoms, 9 k-points, 4 steps) to 53 s (80 atoms, 6 k-points, 5 steps) on 16 vCPUs (AMD EPYC), summing to 3.4 min.", "r²SCAN single point, 5 runs (cell with vacuum): from 15 s (40 atoms, 9 k-points) to 57 s (80 atoms, 8 k-points) on 16 vCPUs (AMD EPYC), summing to 2.7 min.", "r²SCAN single point, 7 runs: from 8 s (8 atoms, 63 k-points) to 33 s (48 atoms, 3 k-points, cell with vacuum) on 4 vCPUs (AMD EPYC), summing to 2.4 min.", "r²SCAN single point with band energies, 3 runs (cell with vacuum): from 44 s (40 atoms, 9 k-points, bands at 20 k-points) to 2.8 min (80 atoms, 8 k-points, bands at 18 k-points) on 16 vCPUs (AMD EPYC), summing to 5.7 min.", "r²SCAN single point with band energies, 2 runs (8 atoms, bands at 1 k-point): 6 s (32 k-points) and 7 s (75 k-points) on 4 vCPUs (AMD EPYC).", "HSE06 single point with band energies (8 atoms, 32 k-points, bands at 1 k-point): 16 s on 16 vCPUs (AMD EPYC).", "HSE06 single point, 3 runs (cell with vacuum): from 24 s (24 atoms, 4 k-points) to 97 s (48 atoms, 3 k-points) on 16 vCPUs (AMD EPYC), summing to 3.2 min.", "Together these used 6.1 vCPU-hours.", "These runs were for 3 cuts of its faces together."]}}